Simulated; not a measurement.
{"formula": "MgHg4S5", "space_group": "P3m1", "property": "electric field gradients and quadrupole couplings", "method": {"name": "r²SCAN+rVV10", "program": "dft", "known_error": "These runs use's own PAW data, which differ from the ground state's."}, "notes": ["The gradients are for atoms at rest. Vzz is the tensor's principal value of largest size. A coupling is the size of eQVzz/h, for the isotope's tabulated quadrupole moment Q (Stone, IAEA, INDC(NDS)-0833, 2021). A site's number counts its element's sites in the structure's order.", "Spin–orbit coupling is left out, which can move the gradients at and beside Hg. In our tests it moved some heavy elements' by next to nothing, and Bi's in Bi₂Se₃ by over half.", "The remaining notes are on the crystal's structure and ground state.", "The ground state's two gaps alone don't show whether spin–orbit coupling has inverted the bands."], "caution": "The crystal's structure or ground state is in some doubt; see the notes after the results.", "structure": {"cell": {"a": 4.138, "c": 33.705}, "sites": [["Mg", "1a", 0, 0, 0], ["Mg", "1a", 0, 0, 0.1949], ["Hg", "1a", 0, 0, 0.3927], ["Hg", "1a", 0, 0, 0.596], ["Hg", "1a", 0, 0, 0.7995], ["Hg", "1b", "1/3", "2/3", 0.0954], ["Hg", "1b", "1/3", "2/3", 0.2905], ["Hg", "1b", "1/3", "2/3", 0.4943], ["Hg", "1b", "1/3", "2/3", 0.6977], ["Hg", "1b", "1/3", "2/3", 0.901], ["S", "1a", 0, 0, 0.1221], ["S", "1a", 0, 0, 0.3169], ["S", "1a", 0, 0, 0.5203], ["S", "1a", 0, 0, 0.7237], ["S", "1a", 0, 0, 0.9272], ["S", "1b", "1/3", "2/3", 0.0196], ["S", "1b", "1/3", "2/3", 0.2145], ["S", "1b", "1/3", "2/3", 0.4185], ["S", "1b", "1/3", "2/3", 0.622], ["S", "1b", "1/3", "2/3", 0.8254]], "relaxed_in": "r²SCAN+rVV10", "starting_structure": "a calculated one from the Alexandria database"}, "values": {"sites": {"Mg1": {"Vzz_1e21_V_per_m2": 0.22, "asymmetry": 0.0, "isotope": "25Mg", "quadrupole_coupling_size_MHz": 1.05, "highest_NQR_line_MHz": 0.315}, "Mg2": {"Vzz_1e21_V_per_m2": 0.22, "asymmetry": 0.0, "isotope": "25Mg", "quadrupole_coupling_size_MHz": 1.06, "highest_NQR_line_MHz": 0.317}, "Hg1": {"Vzz_1e21_V_per_m2": 1.07, "asymmetry": 0.0, "Vzz_axis": "along c (towards a neighbouring S)", "isotope": "201Hg", "quadrupole_coupling_size_MHz": 10.0, "highest_NQR_line_MHz": 5.0}, "Hg2": {"Vzz_1e21_V_per_m2": 0.79, "asymmetry": 0.0, "Vzz_axis": "along c (towards a neighbouring S)", "isotope": "201Hg", "quadrupole_coupling_size_MHz": 7.36, "highest_NQR_line_MHz": 3.68}, "Hg3": {"Vzz_1e21_V_per_m2": 0.99, "asymmetry": 0.0, "Vzz_axis": "along c (towards a neighbouring S)", "isotope": "201Hg", "quadrupole_coupling_size_MHz": 9.23, "highest_NQR_line_MHz": 4.61}, "Hg4": {"Vzz_1e21_V_per_m2": -1.79, "asymmetry": 0.0, "Vzz_axis": "along c (towards a neighbouring S)", "isotope": "201Hg", "quadrupole_coupling_size_MHz": 16.8, "highest_NQR_line_MHz": 8.39}, "Hg5": {"Vzz_1e21_V_per_m2": -1.1, "asymmetry": 0.0, "Vzz_axis": "along c (towards a neighbouring S)", "isotope": "201Hg", "quadrupole_coupling_size_MHz": 10.3, "highest_NQR_line_MHz": 5.16}, "Hg6": {"Vzz_1e21_V_per_m2": 0.82, "asymmetry": 0.0, "Vzz_axis": "along c (towards a neighbouring S)", "isotope": "201Hg", "quadrupole_coupling_size_MHz": 7.7, "highest_NQR_line_MHz": 3.85}, "Hg7": {"Vzz_1e21_V_per_m2": 0.8, "asymmetry": 0.0, "Vzz_axis": "along c (towards a neighbouring S)", "isotope": "201Hg", "quadrupole_coupling_size_MHz": 7.49, "highest_NQR_line_MHz": 3.75}, "Hg8": {"Vzz_1e21_V_per_m2": 0.34, "asymmetry": 0.0, "Vzz_axis": "along c (towards a neighbouring S)", "isotope": "201Hg", "quadrupole_coupling_size_MHz": 3.22, "highest_NQR_line_MHz": 1.61}, "S1": {"Vzz_1e21_V_per_m2": -5.22, "asymmetry": 0.0, "isotope": "33S", "quadrupole_coupling_size_MHz": 8.76, "highest_NQR_line_MHz": 4.38}, "S2": {"Vzz_1e21_V_per_m2": 0.66, "asymmetry": 0.0, "isotope": "33S", "quadrupole_coupling_size_MHz": 1.11, "highest_NQR_line_MHz": 0.557}, "S3": {"Vzz_1e21_V_per_m2": 0.59, "asymmetry": 0.0, "isotope": "33S", "quadrupole_coupling_size_MHz": 0.997, "highest_NQR_line_MHz": 0.499}, "S4": {"Vzz_1e21_V_per_m2": 0.58, "asymmetry": 0.0, "isotope": "33S", "quadrupole_coupling_size_MHz": 0.976, "highest_NQR_line_MHz": 0.488}, "S5": {"Vzz_1e21_V_per_m2": -5.4, "asymmetry": 0.0, "isotope": "33S", "quadrupole_coupling_size_MHz": 9.07, "highest_NQR_line_MHz": 4.53}, "S6": {"Vzz_1e21_V_per_m2": 5.33, "asymmetry": 0.0, "isotope": "33S", "quadrupole_coupling_size_MHz": 8.94, "highest_NQR_line_MHz": 4.47}, "S7": {"Vzz_1e21_V_per_m2": 5.3, "asymmetry": 0.0, "isotope": "33S", "quadrupole_coupling_size_MHz": 8.89, "highest_NQR_line_MHz": 4.45}, "S8": {"Vzz_1e21_V_per_m2": 0.56, "asymmetry": 0.0, "isotope": "33S", "quadrupole_coupling_size_MHz": 0.937, "highest_NQR_line_MHz": 0.468}, "S9": {"Vzz_1e21_V_per_m2": 0.61, "asymmetry": 0.0, "isotope": "33S", "quadrupole_coupling_size_MHz": 1.02, "highest_NQR_line_MHz": 0.508}, "S10": {"Vzz_1e21_V_per_m2": 0.51, "asymmetry": 0.0, "isotope": "33S", "quadrupole_coupling_size_MHz": 0.848, "highest_NQR_line_MHz": 0.424}}}, "ground_state": {"method": "r²SCAN+rVV10", "program": "dft", "energy_above_hull_meV_per_atom": 52, "magnetic_order": "none"}, "notes_on_the_results": {"notes": ["We haven't compared a gradient at Hg1, Hg2, Hg3, Hg4, Hg5, Hg6, Hg7 and Hg8 with measurement, so the known error doesn't cover it.", "The remaining notes are on the crystal's structure and ground state.", "In r²SCAN+rVV10, a gap as narrow as this crystal's is often half the real one, or less."]}, "run_times": {"this_property": ["r²SCAN+rVV10 single point with electric field gradients (20 atoms, 144 k-points): 58 s on 4 vCPUs (Intel Xeon)."]}}